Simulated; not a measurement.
{"formula": "BaFeAtO6", "space_group": "P312", "property": "refractive index and optical absorption", "method": {"name": "r²SCAN+U by independent particles, moved to HSE06's gap, without excitons, local fields, phonons or spin–orbit coupling", "program": "dft", "known_error": "We have no test on magnets, and in our tests on 54 other crystals with direct gaps over 1.2 eV, it missed the refractive index measured below the gap by 3% on average."}, "notes": ["In a magnet one shift for all transitions is crude, and those within an ion's own shell, which colour many such crystals, are missing. If p, d or f levels of At form a band edge, spin–orbit coupling mixes them, which can brighten a weak or forbidden transition, though not one that parity forbids, and can shrink the spread between polarisations.", "The onsets share the error of HSE06's gap. In our tests on 44 magnetic insulators of 3d metals, HSE06 missed the measured gap, mostly an edge of absorption, by 0.7 eV on average, and was usually too wide.", "The remaining notes are on the crystal's structure and ground state.", "Nearly all the compounds of At from which the hull is built are copies of like elements' compounds, so a missing competing phase is likelier than usual.", "Spin–orbit coupling, left out unless a result names it, is strong in At. In our r²SCAN tests it raised four astatides' formation energies by 0.2 eV per At atom, lowered KAtF₄'s by as much, and narrowed the astatides' gaps by up to 0.9 eV.", "In our tests on oxides, the gap in r²SCAN with a U missed measured ones by 0.5 eV on average, and was about as often too wide as too narrow.", "r²SCAN+U can choose the wrong magnetic order, or give one to a crystal that really has none."], "caution": "Some of these results are doubtful; see the notes after them.", "values": {"refractive_index_at_long_wavelengths": 2.0, "electronic_permittivity": 4.01, "refractive_index_at_589_nm": 2.12, "refractive_index_at_589_nm_by_polarisation": {"across c": 2.18, "along c": 2.0}, "birefringence_at_long_wavelengths": 0.115, "birefringence_at_589_nm": 0.184, "abbe_number": null, "onset_of_direct_absorption_at_1_per_μm_eV": 2.36, "onset_above_band_gap_eV": 0.34, "onset_of_direct_absorption_at_10_per_μm_eV": 3.53, "direct_absorption_at_589_nm_per_μm": 0.17, "efficiency_of_an_ideal_solar_cell_0.5_μm_thick_by_direct_absorption_percent": 13.1}, "structure": {"cell": {"a": 5.367, "c": 5.781}, "sites": [["Ba", "1a", 0, 0, 0], ["Fe", "1d", "1/3", "2/3", 0.5], ["At", "1f", "2/3", "1/3", 0.5], ["O", "6l", 0.3876, 0.0047, 0.6963]], "relaxed_in": "r²SCAN+U (U = 2.5 eV on Fe)", "starting_structure": "a guess, made by putting other elements into another crystal's structure, with its cell estimated from like compounds, by learned potentials and a fit to DFT's volumes"}, "ground_state": {"method": "r²SCAN+U", "program": "dft", "energy_above_hull_meV_per_atom": 38, "magnetic_order": "antiferromagnetic"}, "notes_on_the_results": {"notes": ["Every transition is moved up by 1.02 eV, which makes the least direct gap 2.05 eV, as in HSE06. The band gap in HSE06 is 2.01 eV, and without phonons nothing is absorbed between the two.", "The transition across r²SCAN+U's least direct gap is weak: its Kane energy 2|p|²/m is 0.01 eV, as a mean over polarisations (0.02 across c and 0.00 along c). No transition at that point up to 3.0 eV higher has a mean Kane energy of 1 eV.", "Direct absorption that is under 1 per μm, but can still matter in a thick piece, begins at the least direct gap of 2.05 eV.", "Some polarisation reaches 1 per μm at 2.28 eV, and at 2.68 eV all of them do, a spread of 0.40 eV. By axis, it is first reached at 2.30 eV across c and 2.68 eV along c. In between, the strongest absorption falls back to 1.8 per μm, at 2.64 eV.", "Up to 9 eV, the mean ε₂, smoothed by 0.1 eV, has peaks of 0.45 at 2.8 eV, 3.4 at 3.8 eV, 3.1 at 5.9 eV and 5.3 at 8.0 eV.", "Light of 589 nm lies above the direct gap, so the index there is the real part of a complex one, which we haven't tested and which can change fast with the wavelength. The mean index rises by 0.0706 from 656 to 486 nm, for an Abbe number of 15.9, which doesn't count, since the crystal absorbs at or near those wavelengths.", "Sunlight (AM1.5G) offers 14.3 mA/cm² above the band gap of 2.01 eV, of which a film 500 nm thick on a mirror, with no reflection at its front, absorbs 8.4. With only the radiative loss of a perfect absorber with that gap, a film's efficiency would be 13.1%.", "The order of its spins splits polarisations that the given structure makes alike, so the spread of the onsets is unsure, and the birefringence may owe something to that order."]}, "run_times": {"this_property": ["HSE06 single point with band energies (18 atoms, 30 k-points, bands at 5 k-points, spin-polarised): 3.7 min on 16 vCPUs (Intel Xeon).", "r²SCAN+U single point with independent-particle optics, 2 runs (18 atoms, 192 k-points, spin-polarised): 92 s (1 k-point for the optics, 45 empty bands) and 37 min (80 empty bands, k·p interpolation between the k-points) on 16 vCPUs (Intel Xeon).", "Together these used 11 vCPU-hours."]}}